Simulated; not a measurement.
{"formula": "MgHfAgIn", "space_group": "P4mm", "property": "Bader charges", "method": {"name": "r²SCAN, with Bader's analysis of the density", "program": "our DFT code", "known_error": "In our tests on over 100 crystals, our DFT code's and VASP's mean charges of an element differed by 0.01 e in the median, and by about 0.3 e at most, in perchlorates, where our DFT code's match a calculation with all the electrons."}, "notes": ["A Bader charge is not an oxidation state: in a salt it's usually smaller, and in an alloy it also counts how the atoms share the space.", "Our own script averages the atoms' charges, and gives any maximum of the density on a bond between two like atoms of a non-metal or metalloid to those atoms.", "Electrons between the atoms, as in an electride, count as an atom's unless the density has a maximum there.", "The values leave out spin–orbit coupling."], "values": {"mean_charges_e": {"Mg": 1.52, "Hf": 1.02, "Ag": -1.49, "In": -1.05}, "mean_basin_volumes_Å3": {"Mg": 6.7, "Hf": 17.7, "Ag": 26.8, "In": 29.4}}, "structure": {"cell": {"a": 3.193, "c": 7.899}, "sites": [["Mg", "1a", 0, 0, 0], ["Hf", "1a", 0, 0, 0.4593], ["Ag", "1b", 0.5, 0.5, 0.2147], ["In", "1b", 0.5, 0.5, 0.7262]], "relaxed_in": "r²SCAN", "starting_structure": "a calculated one from the Alexandria database"}, "ground_state": {"method": "r²SCAN", "program": "our DFT code", "energy_above_hull_meV_per_atom": 97, "magnetic_order": "none"}, "run_times": {"this_property": ["Our DFT code, r²SCAN single point with Bader charges (4 atoms, 2,700 k-points): 23 s on 4 vCPUs (AMD EPYC)."]}}